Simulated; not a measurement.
{"property": "capture of carriers at a defect's level", "host": "Hf₀.₅Zr₀.₅O₂ in hafnia's polar orthorhombic form, with Hf and Zr in alternate (001) planes", "formula": "HfZrO4", "space_group": "Pc", "defect": "C on a site of O", "symbol": "C_O", "level": "(+5/+4)", "series": ["Capture at the levels of C_O in Hf₀.₅Zr₀.₅O₂ in hafnia's polar orthorhombic form, with Hf and Zr in alternate (001) planes", "Capture at the (+5/+4) level of C_O in Hf₀.₅Zr₀.₅O₂ in hafnia's polar orthorhombic form, with Hf and Zr in alternate (001) planes, alone and with a neighbouring defect", "Capture at the (+5/+4) level of defects on a site of O in Hf₀.₅Zr₀.₅O₂ in hafnia's polar orthorhombic form, with Hf and Zr in alternate (001) planes", "Capture at the (+5/+4) level of C on an anion's site, in several hosts"], "method": "Every value is calculated by DFT, and not measured, in our plane-wave PAW DFT code. Each is under its method's name: the screened hybrid HSE06; DD-r²SCAN, which is r²SCAN with a share of 1/ε∞ = 0.205 of unscreened exact exchange; the middle-range hybrid HISS; or plain r²SCAN, whose gap is too narrow. The cell has 144 sites, on r²SCAN's lattice, with one mean-value k-point and smooth cutoffs centred on 510 eV (HSE06 and HISS) and 540 eV (DD-r²SCAN and r²SCAN). Each charge's start came from a search of many sites, shapes and spins in r²SCAN and HSE06, on an earlier build. HSE06 relaxed those starts. To find two states that a downhill path joins, one charge's structure is then given the other charge and relaxed. Each method relaxed both states at those spins, and followed each along the line through the minima, with closed shells kept unpolarised. Lower electronic states were searched for at both minima's structures, and not at the other points. The points take a looser SCF tolerance than the default, which moved a test's energy by under 0.2 meV. Where the carrier leaves its orbital on the defect, the difference of the two curves is extended as a straight line. Levels have Kumagai and Oba's correction (Phys. Rev. B 89, 195205), and count from that method's own band edges. The ions beyond the cell are added, as a second vibration that a point charge displaces, to the relaxation energies, Huang–Rhys factors, light, barriers and cross-sections. Cross-sections follow Alkauskas, Yan and Van de Walle (Phys. Rev. B 90, 075202), on each method's anharmonic curves. All take HSE06's electron–phonon coupling with the bands within 26 meV of the edge, uncorrected for the cell's charge, and a point charge's Sommerfeld factor at HSE06's harmonic mean mass. That analysis is by our own code. There is no spin–orbit coupling, dispersion term, vibrational entropy or narrowing of the gap by vibrations.", "lab_check": {"result": "This kind missed most of the marks that were set before it was compared with measurements. Only its levels passed. The figures are HSE06's, mostly for Si, Ge and GaN, and no gate oxide or silicon nitride was checked.", "levels": "Passed in HSE06 and DD-r²SCAN, and missed in the other two. 55 of 57 were found, and missed by 0.13 eV on average (10% of the gap), and by up to 0.67. DD-r²SCAN's missed by 0.13, HISS's by 0.18 and r²SCAN's by 0.28. Differences within a host missed by 0.14 eV, which is 90% of their mean size, though those over 0.2 eV had the right sign in 93% of pairs. The only three in oxides (Ga₂O₃ and ZnO) were all about 0.4 eV too shallow (34 to 71% of their depth). HSE06's gaps of GaN and AlN are 8% too narrow, and the other hybrids' 5 to 16% too wide. Oxides' gaps may be further off.", "relaxation_energies": "Missed. 20 were too large by 0.17 eV on average (53% of the measured mean), as an offset and not a factor, and the other hybrids' were larger still. In GaN about 0.07 eV of that comes from how the measured ones are defined. Changes within a host were good to 28%, and those over 0.1 eV had the right sign in 96% of pairs. Ten phonon energies were 37% too low, largely as they leave out the ions beyond the cell.", "light": "Missed. All 16 energies were too low, by 0.45 eV on average (17%; DD-r²SCAN's missed by 12% and HISS's by 11%) and by up to 1.3 in ZnO, though changes over 0.2 eV within a host all had the right sign. Ten widths in GaN were within 11% on average, but their order was unreliable.", "cross_sections": "Missed badly. 30 of 44 got a value. The 16 that release under three times their relaxation energy were off by a median factor of 10, and by up to 10⁵. The other 14 were off by a median factor of about 6,000, and by up to 10¹⁰ or more, nearly all too low, as were all 7 at attractive centres.", "barriers": "Missed. The cross-sections' own had a value for only 11, which missed by 0.02 eV on average, or as much as their size. Of the 16 classical barriers on the curves, 8 were under 0.1 eV, and the rest were 0.12 to 2.3 eV. So a high barrier or a small cross-section here doesn't show that the real capture is slow."}, "known_error": "A random sample, of 69 levels of 25 defects, was repeated in HSE06 in a cell about twice as large, at one k-point. In gaps over 2 eV the levels moved by 0.3% of the gap on average, the relaxation energies by 1.5% of their mean and the barriers by 5% of theirs. In narrower gaps those were 1.3%, 7% and 27%, the last mostly in a few cases. Cross-sections typically moved under twofold, but at worst by over 10⁵ (in Ge). By the later, fuller set of those repeats, about one in nine distances between the minima, and one in seven Huang–Rhys factors, moved by 10% or more. Searching 26 crossings in all coordinates changed their barriers by about 20% of their mean, and lowered 5 by over 0.1 eV. In a small cell, VASP's HSE06 repeated 172 sums of the two relaxation energies to 0.3% of their mean in the wider gaps, and to 0.5% in the narrower. In one more it ended in another electronic state, and was 55% higher. A barrier that rests on an extended curve is rough. Searching 61 defects again, with three times the random moves, found a lower state at 7 of their 183 stable charges (4%).", "definitions": "Q is the mass-weighted distance along the straight line from the higher charge's minimum (x = 0) to the lower's (x = 1). A charge's relaxation energy is its energy at the other's structure above its own minimum. Its phonon energy is from the cell's curvature along Q about that minimum, and its Huang–Rhys factor counts the phonons in its relaxation. A barrier on the curves is the least classical energy at which the two states meet, with the carrier at its band's edge. Tunnelling or a crossing off the line can make a real activation energy far lower, and a repulsive centre's field adds to it. Marcus's is (released − λ)²/4λ, for the mean relaxation energy λ, where the two are within twofold. A capture is inverted if it releases more than the final charge's relaxation energy. Light's energies are vertical ones, between the level and that band's edge. They're given where they lie in the gap and both charges keep the carrier on the defect, and don't show that it glows. A width is at half height, for a Gaussian. It takes one vibration along the line for all those in the cell, and so is narrower than they would give wherever soft and stiff ones both take part. A cross-section is for direct capture by many phonons alone, into one final structure, and is the coefficient over √(3kT/m), with the density-of-states mass. It leaves out capture through excited or hydrogen-like states, other vibrations, Auger capture and light, so a real one can be far larger. The carrier is taken to be in its band, though many oxides trap holes by themselves. A host's atom between the sites, with an empty site beside it, has sometimes just swung aside by about 1 Å, with its bonds whole. A small v is a vacancy.", "notes_with_values_in_HSE06_unless_they_name_another_method": ["In this host HSE06 traps a hole with no defect, about 0.35 eV from its band's edge. So a defect binds one only by as much as its level is deeper than that.", "Some of these results are doubtful; see the notes after them."], "band_gap_eV": {"HSE06": 5.62, "DD-r²SCAN": 6.33, "HISS": 6.49, "r²SCAN": 4.47}, "level_above_valence_band_eV": {"HSE06": 1.78, "DD-r²SCAN": 2.16, "HISS": 2.31, "r²SCAN": 1.02}, "distance_between_the_minima_u½Å": {"HSE06": 2.35, "DD-r²SCAN": 2.37, "HISS": 2.33, "r²SCAN": 2.39}, "longest_move_of_an_atom_Å": {"HSE06": 0.2, "DD-r²SCAN": 0.21, "HISS": 0.2, "r²SCAN": 0.22}, "part_of_each_relaxation_energy_from_ions_beyond_the_cell_eV": 0.29, "states": [{"charge": 5, "net_spin_μB": 1, "structure_in_HSE06": "One O lies between the sites, with 1 C at 1.34 Å, 2 Hf at 2.17 to 2.32 Å and 4 O at 2.24 to 2.78 Å. One C lies between the sites, with 3 O at 1.34 to 1.35 Å, 1 Zr at 2.37 Å and 2 Hf at 2.59 to 2.71 Å. A 4-fold site of O is empty, 1.36 Å from the O and 1.59 Å from the C. A 4-fold site of O is empty, 1.31 Å from the O and 2.50 Å from the C. The two empty sites are 2.53 Å apart. Those two atoms are 1.34 Å apart.", "relaxation_energy_eV": {"HSE06": 1.53, "DD-r²SCAN": 1.6, "HISS": 1.67, "r²SCAN": 1.4}, "phonon_energy_meV": {"HSE06": 42, "DD-r²SCAN": 43, "HISS": 45, "r²SCAN": 40}, "Huang_Rhys_factor": {"HSE06": 33.0, "DD-r²SCAN": 34.0, "HISS": 34.0, "r²SCAN": 31.0}}, {"charge": 4, "net_spin_μB": 0, "structure_in_HSE06": "One O lies between the sites, with 1 C at 1.41 Å, 2 Hf at 2.15 to 2.29 Å, 3 O at 2.28 to 2.62 Å and 1 Zr at 2.80 Å. One C lies between the sites, with 3 O at 1.41 to 1.44 Å, 1 Zr at 2.21 Å and 2 Hf at 2.58 to 2.78 Å. A 4-fold site of O is empty, 1.56 Å from the O and 1.46 Å from the C. A 4-fold site of O is empty, 1.15 Å from the O and 2.52 Å from the C. The two empty sites are 2.53 Å apart. Those two atoms are 1.41 Å apart. Of the host's other atoms, these have drawn together: O–Hf from 3.28 to 2.50 Å and Zr–O from 3.23 to 2.42 Å.", "relaxation_energy_eV": {"HSE06": 1.59, "DD-r²SCAN": 1.65, "HISS": 1.71, "r²SCAN": 1.51}, "phonon_energy_meV": {"HSE06": 47, "DD-r²SCAN": 48, "HISS": 49, "r²SCAN": 45}, "Huang_Rhys_factor": {"HSE06": 31.0, "DD-r²SCAN": 32.0, "HISS": 32.0, "r²SCAN": 31.0}}], "electron_capture": {"reaction": "C_O(+5) + e⁻ → C_O(+4)", "centre": "attractive", "energy_released_eV": {"HSE06": 3.84, "DD-r²SCAN": 4.17, "HISS": 4.19, "r²SCAN": 3.45}, "barrier_rests_on_an_extended_curve_in": "HSE06", "Marcus's_barrier_eV": {"HSE06": 0.83, "DD-r²SCAN": 1.0, "HISS": 0.92, "r²SCAN": 0.68}, "emitted_light_eV": {"HSE06": 2.25, "DD-r²SCAN": 2.53, "HISS": 2.47, "r²SCAN": 1.94}, "its_width_at_0_K_eV": {"HSE06": 0.64, "DD-r²SCAN": 0.65, "HISS": 0.68, "r²SCAN": 0.61}, "absorbed_light_that_frees_the_carrier_eV": {"HSE06": 5.37, "DD-r²SCAN": 5.77, "HISS": 5.86}, "doubts_on_the_cross_section": "An attractive centre often captures much faster through its hydrogen-like states.", "direct_multiphonon_cross_section_at_300_K_cm²": {"HSE06": 1.4e-23, "DD-r²SCAN": "under 1e-24", "HISS": 1.7e-24, "r²SCAN": 8.4e-22}, "in_HSE06": {"coupling_eV_per_u½Å": 0.0071, "coupling_taken_at": "C_O(+4)", "Sommerfeld_factor_at_300_K": 46.0, "coefficient_at_300_K_cm³_per_s": 1.2e-16, "cross_section_cm²": {"150 K": 1.7e-24, "450 K": 2.1e-22}, "its_activation_energy_near_300_K_eV": 0.14}}, "hole_capture": {"reaction": "C_O(+4) + h⁺ → C_O(+5)", "centre": "repulsive", "energy_released_eV": {"HSE06": 1.78, "DD-r²SCAN": 2.16, "HISS": 2.31, "r²SCAN": 1.02}, "barrier_on_the_curves_eV": {"HSE06": 0.01, "DD-r²SCAN": 0.06, "HISS": 0.07, "r²SCAN": 0.03}, "Marcus's_barrier_eV": {"HSE06": 0.01, "DD-r²SCAN": 0.04, "HISS": 0.06, "r²SCAN": 0.03}, "emitted_light_eV": {"HSE06": 0.25, "DD-r²SCAN": 0.56}, "absorbed_light_that_frees_the_carrier_eV": {"HSE06": 3.37, "DD-r²SCAN": 3.8, "HISS": 4.02, "r²SCAN": 2.53}, "doubts_on_the_cross_section": "A point charge overstates the repulsion of so heavy or weakly screened a carrier.", "direct_multiphonon_cross_section_at_300_K_cm²": {"HSE06": 7.1e-21, "DD-r²SCAN": 2.3e-21, "HISS": 1.7e-21, "r²SCAN": 3.1e-21}, "its_range_among_the_hybrids_in_decades": 0.6, "in_HSE06": {"coupling_eV_per_u½Å": 0.024, "coupling_taken_at": "C_O(+5)", "Sommerfeld_factor_at_300_K": 1e-06, "coefficient_at_300_K_cm³_per_s": 5.3e-14, "cross_section_cm²": {"150 K": 1.1e-22, "450 K": 4.8e-20}, "its_activation_energy_near_300_K_eV": 0.13}}, "agreement_between_methods": {"the_level_lies": {"in the gap's lower half": "HSE06, DD-r²SCAN, HISS and r²SCAN"}, "the_lower_barrier_on_the_curves_is": {"the hole's": "HSE06, DD-r²SCAN, HISS and r²SCAN"}, "the_electron's_capture_is": {"inverted": "HSE06, DD-r²SCAN, HISS and r²SCAN"}, "the_hole's_capture_is": {"inverted": "HSE06, DD-r²SCAN and HISS", "not inverted": "r²SCAN"}, "range_of_λ_among_the_hybrids_as_percent_of_its_mean": 8}, "atoms_in_HSE06": {"orbital_that_takes_the_carrier": "By Löwdin's projections at x = 0.5 and one k-point, which can make like atoms differ, it has 36% on C1 (mostly p), 20% on Zr2 (mostly d), 11% on O1 (mostly p), 9% on O3 (mostly p) and 9% on O2 (mostly p), and 1% on the half of the atoms that is furthest from the defect.", "bonds_and_near_distances_that_change_most_Å_from_+5_to_+4": ["Zr3–O1 3.042 → 2.797", "Zr2–C1 2.372 → 2.205", "O10–Hf2 2.394 → 2.498", "O3–C1 1.351 → 1.441", "O3–Hf3 2.399 → 2.310", "O2–Hf4 2.384 → 2.307"], "columns": "atom | place at x = 0, in Å from the defect's middle | move to x = 1, in Å | moments at x = 0 and 1, in μB | Bader charges likewise", "nearest_atoms": ["C1 | -0.37 -0.97 -0.53 | -0.03 0.12 -0.10 | 0.35 0.00 | 1.68 1.07", "O1 | -0.03 0.09 0.21 | -0.04 -0.04 0.20 | 0.13 0.00 | -1.30 -1.31", "Hf1 | 2.05 -0.55 0.32 | -0.06 -0.02 0.01 | 0.02 0.00 | 2.72 2.73", "O4 | 0.14 0.52 3.73 | 0.01 -0.01 0.01 | 0.00 0.00 | -1.41 -1.41", "Hf2 | -1.20 2.08 0.40 | 0.03 -0.04 -0.01 | 0.01 0.00 | 2.77 2.78", "Zr1 | 1.39 1.93 -2.36 | 0.00 -0.01 -0.01 | 0.01 0.00 | 2.73 2.72", "O5 | 0.64 2.68 -0.56 | 0.01 -0.01 -0.01 | 0.00 0.00 | -1.38 -1.38", "Zr2 | -1.42 -0.56 -2.62 | 0.05 0.00 0.03 | 0.17 0.00 | 2.62 2.60", "O6 | 0.29 0.46 -3.46 | 0.01 0.01 -0.05 | 0.01 0.00 | -1.40 -1.40", "Zr3 | -1.36 -0.69 2.83 | 0.01 0.03 -0.05 | 0.00 0.00 | 2.75 2.75", "O7 | -0.26 2.75 2.05 | -0.01 -0.01 0.01 | 0.00 0.00 | -1.37 -1.37", "O8 | -2.46 0.76 -1.12 | -0.02 0.04 0.02 | 0.00 0.00 | -1.40 -1.40", "Hf3 | -0.99 -3.48 0.29 | 0.01 0.07 -0.02 | 0.01 0.00 | 2.77 2.78", "O9 | -0.38 -2.23 1.90 | -0.03 -0.06 0.10 | 0.01 0.00 | -1.37 -1.36", "Hf4 | -3.63 -0.48 0.23 | 0.01 -0.01 -0.02 | 0.00 0.00 | 2.79 2.79", "O10 | -2.80 3.28 1.71 | -0.03 0.04 0.04 | 0.00 0.00 | -1.39 -1.39"]}, "curves_in_HSE06": {"columns": "x | Q in u½Å | the cell's energy in eV above its own minimum, of C_O(+5) | of C_O(+4). Brackets mark a point that the curve leaves out, as one charge's electrons are changing their state there or before it, and a dash one that wasn't obtained.", "points": ["-1.68 | -3.95 | 2.529 | (5.842)", "-1.17 | -2.74 | 1.359 | (4.509)", "-0.73 | -1.72 | 0.577 | 3.291", "-0.34 | -0.79 | 0.130 | 2.177", "0.00 | 0.00 | 0.000 | 1.304", "0.25 | 0.59 | 0.076 | 0.765", "0.50 | 1.18 | 0.308 | 0.351", "0.75 | 1.76 | 0.700 | 0.090", "1.00 | 2.35 | 1.246 | 0.000", "1.31 | 3.09 | 2.110 | 0.147", "1.63 | 3.84 | (2.943) | 0.602", "1.96 | 4.62 | – | 1.396", "2.32 | 5.45 | – | 2.590"]}, "host_crystal": {"primitive_cell_Å": ["0.0000 5.0511 0.0000", "-0.0077 0.0000 5.0781", "5.2654 0.0000 -0.0080"], "supercell_matrix": [[-2, 1, -1], [1, -2, -1], [-1, -2, 1]], "nearest_image_Å": 12.5, "means_over_directions_in_r²SCAN": {"optical_permittivity": 4.88, "static_permittivity": 23.6, "mean_longitudinal_optical_phonon_meV": 83}, "masses_of_one_band_and_valley_in_HSE06": {"electron": {"density_of_states": 1.8, "harmonic_mean": 1.8}, "hole": {"density_of_states": 2.5, "harmonic_mean": 1.7}}}, "notes_on_the_results": {"notes_with_values_in_HSE06_unless_they_name_another_method": ["In C_O(+5), C has left its site.", "In C_O(+4), C has left its site.", "In HSE06, DD-r²SCAN, HISS and r²SCAN the charge correction of C_O(+5) is large or fits poorly, so the level is less sure.", "At charges of +5 and above the search for structures is much less sure in this polar host."]}, "run_times": ["HSE06 relaxation and search for lower electronic states in our DFT code, 3 runs (144 atoms): 28 to 30 s each on one H100.", "HSE06 in our DFT code: both charges' relaxations, the points of both curves, and the searches for lower electronic states (144 atoms): 200 s on one H100.", "HSE06 relaxation of the perfect supercell, and band edges in the primitive cell, in our DFT code (144 atoms): 24 s on one H200.", "HSE06 electron–phonon couplings with the band edges in our DFT code (144 atoms): 137 s on one H100.", "DD-r²SCAN in our DFT code: both charges' relaxations, the points of both curves, and the searches for lower electronic states (144 atoms): 238 s on one H100.", "DD-r²SCAN relaxation of the perfect supercell, and band edges in the primitive cell, in our DFT code (144 atoms): 24 s on one H200.", "HISS in our DFT code: both charges' relaxations, the points of both curves, and the searches for lower electronic states (144 atoms): 257 s on one H100.", "HISS relaxation of the perfect supercell, and band edges in the primitive cell, in our DFT code (144 atoms): 34 s on one H200.", "r²SCAN in our DFT code: both charges' relaxations, the points of both curves, and the searches for lower electronic states (144 atoms): 911 s on 32 vCPUs (AMD EPYC 9755).", "r²SCAN relaxation of the perfect supercell, and band edges in the primitive cell, in our DFT code (144 atoms): 17 s on 32 vCPUs (AMD EPYC)."]}